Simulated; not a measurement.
{"formula": "Cu2CdSiTe2Se2", "space_group": "Fmm2", "property": "surface energy and band edges", "of": {"face": "(0 1 0)", "terminations": ["Te, with 2 Cu at 0.16 Å beneath it as cut", "CdSiSe2, with Te at 1.94 Å beneath it as cut"]}, "method": {"name": "r²SCAN+rVV10 on a slab", "program": "dft"}, "notes": ["The cut breaks 4.3 Cu–Se (2.42 Å), 2.1 Cd–Te (2.79 Å) and 2.1 Si–Te (2.52 Å) bonds per nm², for the two new faces together.", "The slab's two sides differ, so its energy and stress are their means, and any pair of numbers is in the order of the terminations.", "The slab is bare and stoichiometric. A learned potential (PET-OMat) chose its cut.", "The values leave out spin–orbit coupling.", "The remaining notes are on the crystal's structure and ground state.", "r²SCAN+rVV10 puts Cu's and Ag's filled d levels too high, so such a compound's gap is typically 0.6 to 1.1 eV too narrow, and can close."], "caution": "Some of these results are doubtful; see the notes after them.", "structure": {"cell": {"a": 8.347, "b": 8.419, "c": 11.27}, "sites": [["Cu", "8b", 0.25, 0.25, 0], ["Cd", "4a", 0, 0, 0.2271], ["Si", "4a", 0, 0, 0.7296], ["Te", "8c", 0, 0.2308, 0.8715], ["Se", "8d", 0.2215, 0, 0.6047]], "relaxed_in": "r²SCAN+rVV10", "starting_structure": "a calculated one from the Open Quantum Materials Database", "slab": {"atoms": 40, "thickness_A": 21.0, "surface_cell": {"a": 7.01, "b": 7.01, "gamma": 106.9}}}, "values": {"mean_surface_energy_J_per_m2": null, "ionisation_energy_eV": null, "electron_affinity_eV": null}, "ground_state": {"method": "r²SCAN+rVV10", "program": "dft", "energy_above_hull_meV_per_atom": 32, "magnetic_order": "none"}, "notes_on_the_results": {"notes": ["As cut, the slab has an electric field inside, from a polar cut or from charge that passes between its sides, and it wasn't relaxed. Another termination of this face needn't have one. Such a field tilts a slab's levels, and makes its energy depend on its thickness. So its figures are unreliable, and none is given as a value."], "on_the_method": {"known_error": "None applies, since it gives no value."}}, "run_times": {"this_property": ["The learned potential PET-OMat, first guess at the structure, which DFT may not use (8 atoms): 11 s on 4 vCPUs (AMD EPYC).", "The learned potential PET-OMat, screening and relaxations of candidate slabs, 4 runs (at most 128 atoms): from 43 s (1 face) to 5.2 min (13 faces) on 16 vCPUs (AMD EPYC), summing to 9.0 min.", "r²SCAN+rVV10 single point, 19 runs: from 23 s (8 atoms, 1,024 k-points) to 9.8 min (96 atoms, 25 k-points, cell with vacuum) on 16 vCPUs (Intel Xeon), summing to 46 min.", "r²SCAN+rVV10 single point, 6 runs: from 22 s (8 atoms, 128 k-points) to 1.7 min (16 atoms, 84 k-points) on 4 vCPUs, summing to 5.3 min.", "r²SCAN+rVV10 relaxation in a fixed cell, 6 runs (cell with vacuum): from 68 s (24 atoms, 16 k-points, 6 steps) to 6.0 min (64 atoms, 12 k-points, 6 steps) on 16 vCPUs (Intel Xeon), summing to 17 min.", "r²SCAN+rVV10 single point with band energies, 3 runs (cell with vacuum): from 84 s (40 atoms, 16 k-points, bands at 20 k-points) to 3.2 min (48 atoms, 15 k-points, bands at 22 k-points) on 16 vCPUs (Intel Xeon), summing to 7.7 min.", "r²SCAN+rVV10 single point with band energies, 2 runs (8 atoms, bands at 1 k-point): 15 s (75 k-points) and 20 s (5×5×5 k-mesh) on 4 vCPUs (Intel Xeon).", "HSE06 single point with band energies (8 atoms, 75 k-points, bands at 1 k-point): 29 s on 16 vCPUs (Intel Xeon).", "HSE06 single point, 3 runs (cell with vacuum): from 2.5 min (24 atoms, 9 k-points) to 6.4 min (48 atoms, 6 k-points) on 16 vCPUs (Intel Xeon), summing to 12 min.", "Together these used 25 vCPU-hours.", "These runs were for 6 cuts of its faces together."]}}